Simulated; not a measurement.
{"formula": "ZnSnSbAs", "space_group": "R3m", "property": "Seebeck coefficient against doping and temperature", "of": {"carriers": "electrons"}, "method": {"name": "Boltzmann equation at a constant relaxation time, on r²SCAN's bands with spin–orbit coupling and without rVV10", "program": "The DFT code and BoltzTraP2 26.3.1", "known_error": "In our tests on six undoped semimetals at 300 K, it had the wrong sign in four, and missed the measured coefficients by 9 to 177 μV/K. In later tests with the DFT code on ScAs and WSi₂, whose bands overlap by over 1 eV, it had the right signs, and missed their small coefficients by up to 7 μV/K. In our tests on 18 doped crystals with gaps under 1 eV in r²SCAN, it missed 76 measured coefficients by 24 μV/K in the median, and nine in ten by under 100."}, "notes": ["BoltzTraP2 interpolated the bands from 412 k-points that symmetry leaves distinct, and misses further points near the edges by about 2 meV.", "Each mass is that of one parabolic band with as many electrons and the same conductivity or Seebeck coefficient. Those are of the electrons alone, and count the undoped crystal's own among them.", "The values without an axis are for grains of all orientations side by side.", "While one sign of carrier conducts, the coefficient depends on how the relaxation time changes with energy, and not on its length. The second set of values has scattering in proportion to the density of states, which in doped crystals missed measurements by more, nearly always falling short, and sometimes had the wrong sign. Among undoped semimetals it had the measured sign in CoSi, NbP, NbAs, TaAs and ScAs, but on r²SCAN's bands not in Fe₂VAl.", "Doping only moves the Fermi level in the static crystal's bands, which is crude at 10²¹ per cm³. Phonon drag and polarons are left out, and whether the crystal can be so doped or so heated isn't calculated."], "caution": "Some of these results are doubtful; see the notes after them.", "values": {"net_doping_per_cm3": [1e+18, 1e+19, 1e+20, 1e+21], "seebeck_coefficient_microvolt_per_K": {"300 K": [-63, -137, -66, null], "600 K": [-67, -106, -119, null], "900 K": [-63, -83, -142, -66]}, "seebeck_coefficient_with_scattering_by_density_of_states_microvolt_per_K": {"300 K": [6, -34, -33, null], "600 K": [-33, -45, -60, null], "900 K": [-46, -52, -69, -8]}, "seebeck_coefficient_by_axis_microvolt_per_K": {"a": {"300 K": [-14, -111, -67, null], "600 K": [-20, -65, -119, null], "900 K": [-18, -41, -134, -66]}, "c": {"300 K": [-202, -180, -65, null], "600 K": [-181, -189, -120, null], "900 K": [-168, -175, -156, -66]}}, "conductivity_over_relaxation_time_1e18_per_ohm_m_s": {"300 K": [1.3, 2.0, 14, null], "600 K": [3.5, 3.9, 13, null], "900 K": [6.8, 7.1, 14, 87]}, "conductivity_over_relaxation_time_by_axis_1e18_per_ohm_m_s": {"a": {"300 K": [1.5, 1.9, 12, null], "600 K": [3.7, 3.9, 12, null], "900 K": [7.1, 7.3, 13, 79]}, "c": {"300 K": [1.0, 2.2, 17, null], "600 K": [3.1, 3.9, 16, null], "900 K": [6.1, 6.7, 16, 100]}}, "undoped_seebeck_coefficient_microvolt_per_K": {"300 K": -47, "600 K": -62, "900 K": -61}, "undoped_seebeck_coefficient_with_scattering_by_density_of_states_microvolt_per_K": {"300 K": 8, "600 K": -31, "900 K": -46}, "undoped_seebeck_coefficient_by_axis_microvolt_per_K": {"a": {"300 K": 1, "600 K": -15, "900 K": -15}, "c": {"300 K": -197, "600 K": -180, "900 K": -167}}, "undoped_conductivity_over_relaxation_time_1e18_per_ohm_m_s": {"300 K": 1.3, "600 K": 3.5, "900 K": 6.8}, "undoped_conductivity_over_relaxation_time_by_axis_1e18_per_ohm_m_s": {"a": {"300 K": 1.5, "600 K": 3.7, "900 K": 7.1}, "c": {"300 K": 0.95, "600 K": 3.0, "900 K": 6.1}}, "undoped_carriers_of_each_sign_per_cm3": {"300 K": 4.1e+18, "600 K": 1.5e+19, "900 K": 3.2e+19}, "fermi_level_above_the_conduction_band_bottom_eV": {"300 K": [-0.01, 0.02, 0.15, null], "600 K": [-0.01, 0.0, 0.14, null], "900 K": [-0.01, 0.0, 0.11, 0.52]}, "conductivity_mass_in_electron_masses": {"300 K": [0.18, 0.19, 0.21, null], "600 K": [0.2, 0.2, 0.22, null], "900 K": [0.22, 0.22, 0.23, 0.33]}, "seebeck_mass_in_electron_masses": {"300 K": [0.46, 0.46, 0.49, null], "600 K": [0.48, 0.49, 0.51, null], "900 K": [0.52, 0.52, 0.54, 0.75]}, "highest_power_factor_over_relaxation_time_1e10_W_per_m_K2_s": {"300 K": 6.8, "600 K": 19, "900 K": 38}, "doping_at_that_power_factor_per_cm3": {"300 K": 4e+19, "600 K": 1e+20, "900 K": 1e+21}, "seebeck_coefficient_at_that_power_factor_microvolt_per_K": {"300 K": -103, "600 K": -104, "900 K": -66}, "with_a_coefficient_of_at_least_100_microvolt_per_K": {"highest_power_factor_over_relaxation_time_1e10_W_per_m_K2_s": {"900 K": 37}, "doping_at_that_power_factor_per_cm3": {"900 K": 3e+20}, "seebeck_coefficient_at_that_power_factor_microvolt_per_K": {"900 K": -100}}, "overlap_of_these_bands_eV": 0.02}, "structure": {"cell": {"a": 4.262, "c": 21.247}, "sites": [["Zn", "3a", 0, 0, 0], ["Sn", "3a", 0, 0, 0.4716], ["Sb", "3a", 0, 0, 0.8686], ["As", "3a", 0, 0, 0.3502]], "relaxed_in": "r²SCAN+rVV10", "starting_structure": "a calculated one from the Alexandria database"}, "ground_state": {"method": "r²SCAN+rVV10", "program": "dft", "energy_above_hull_meV_per_atom": 40, "magnetic_order": "none"}, "notes_on_the_results": {"notes": ["The undoped crystal's own electrons and holes change the coefficient by 10 μV/K or more up to 10¹⁹ per cm³ at 300 K, up to 10¹⁹ at 600 K and up to 10²⁰ at 900 K, and the second set's often at heavier doping and lower temperature too. Those values hang on the overlap, and on giving electrons and holes the same relaxation time. r²SCAN can close a real gap. HSE06 gives these bands a gap of 0.24 eV.", "The bands have an overlap of 0.02 eV, against a gap of 0.13 eV without spin–orbit coupling. A narrow gap or an overlap can change much with the method, and these results with it.", "Within 0.3 eV of their bottom, the conduction bands have minima at the zone-boundary point k = (0, 0.5, 1) (3 valleys) and at Γ (one valley, 0.25 eV higher). Here k is in the reciprocal axes of the conventional cell. Valleys with a barrier of under 15 meV between them count as one.", "The undoped values hang on the overlap, and the coefficient above all on the assumption that electrons and holes have the same relaxation time. At 300 K the two sets disagree even in its sign, so the bands alone don't settle it.", "A null Seebeck coefficient at one doping is where the Fermi level would lie over 0.5 eV beyond the overlap, which wasn't calculated.", "The highest power factor is sought among the dopings of 10¹⁷ to 10²¹ per cm³ that give the coefficient the carriers' own sign, and leave the Fermi level within 0.5 eV of the overlap. At 900 K it is still rising at one of those limits. At 900 K its coefficient is under 100 μV/K in size, so the carriers' own conduction of heat would leave a poor thermoelectric.", "The remaining notes are on the crystal's structure and ground state.", "In r²SCAN+rVV10, a gap as narrow as this crystal's is often half the real one, or less."]}, "run_times": {"this_property": ["r²SCAN single point, 2 runs (4 atoms): 4 s (108 k-points) and 7 s (392 k-points) on 4 vCPUs (AMD EPYC).", "r²SCAN single point with band energies, 4 runs (4 atoms, 242 k-points): from 6 s (bands at 15 k-points) to 16 s (bands at 150 k-points) on 4 vCPUs (AMD EPYC), summing to 35 s.", "r²SCAN+SOC single point with band energies (4 atoms, 196 k-points, bands at 48 k-points): 18 s on 4 vCPUs (AMD EPYC).", "r²SCAN+SOC single point with band energies, 3 runs (4 atoms, 196 k-points): from 11 s (bands at 122 k-points) to 18 s (bands at 162 k-points) on 16 vCPUs (AMD EPYC), summing to 46 s.", "BoltzTraP2, band interpolation and Boltzmann transport (4 atoms, 12 bands, 412 irreducible k-points): 20 s on 4 vCPUs (Intel Xeon).", "BoltzTraP2, band interpolation and search for valleys (4 atoms, 12 bands, 412 irreducible k-points): 18 s on 4 vCPUs (Intel Xeon).", "Together these used 19 vCPU-minutes."]}}